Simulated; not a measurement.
{"formula": "CdZnSn2Sb4", "space_group": "I-4", "property": "lattice thermal conductivity", "of": {"temperature_K": 600}, "method": {"name": "the phonons' Boltzmann equation with three-phonon, four-phonon and isotope scattering but none by electrons, and wave-like tunnelling between branches, on forces from r²SCAN+rVV10", "program": "The DFT code, phono3py 4.13 and FourPhonon 1.3, with our own scripts for the force constants", "known_error": "In our test of r²SCAN near 300 K on 44 crystals that are bonded in three dimensions, it lay typically 13% above single crystals' measured values and 50% above polycrystals', and one in ten was off by a factor of 2. None of those was a metal or a magnet, or held hydrogen."}, "notes": ["Cd and Zn are ordered here on sites with like surroundings, over which a real sample may mix them at random. The conductivity is the ordered model's. Scattering by disorder is left out, so the disordered alloy's may be several times lower, above all where it mixes unlike masses.", "The conductivity is a mean over directions, for the perfect lattice as it is at 0 K, whether or not that survives to this temperature.", "The force constants were fitted to the forces in 178 randomly displaced supercells, without the long-range forces of Born charges, which need a gap.", "The strongest bonds set the cubic forces' share, which says little of a loosely held atom.", "The carriers' medians are weighted by the heat that each mode carries, and that of the free path needn't be the product of the other two. These medians follow whichever modes still carry the heat, so more scattering can raise them.", "Branches are counted from the lowest at each wavevector.", "The phonons' mesh has 1,210 wavevectors, and a listed mode's share of the heat is that of all its equivalent wavevectors together. The modes nearest Γ also stand for the longer waves that the mesh misses, so their shares, and those of the lowest frequencies, depend on the mesh. The four-phonon rates are sampled at random, so the lifetime and share of a mode that is scattered mostly that way can be far off.", "Tunnelling between branches is in the conductivity, and is left out of the shares of the heat and of the medians.", "The grains' walls are taken to scatter every phonon. The values by axis within one grain have the bulk crystal's tunnelling.", "An element's sites are numbered in the order in which the structure lists them.", "The heat capacity and the diffusivity too are the vibrations' alone.", "The supercells' electrons are smeared by 0.2 eV, which weakens any anomaly that comes from the Fermi surface.", "Wavevectors q are in the reciprocal axes of the conventional cell.", "The values leave out spin–orbit coupling."], "caution": "The crystal's structure or ground state is in some doubt; see the notes after the results.", "values": {"conductivity_W_per_m_K": 3.0, "conductivity_by_axis_W_per_m_K": {"a": 3.1, "b": 3.1, "c": 3.0}, "isotopically_pure_conductivity_W_per_m_K": 3.0, "conductivity_in_100_nm_grains_W_per_m_K": 1.7, "conductivity_by_axis_within_one_100_nm_grain_W_per_m_K": {"a": 1.8, "b": 1.8, "c": 1.6}, "frequency_below_which_heat_is_carried_in_100_nm_grains_cm-1": {"50%": 37, "90%": 91}, "percent_of_heat_by_the_lowest_three_branches_in_100_nm_grains": 55, "lattice_thermal_diffusivity_mm2_per_s": 2.4, "isochoric_heat_capacity_MJ_per_m3_K": 1.26, "heat_carriers": {"median_free_path_nm": 79, "median_speed_km_per_s": 1.8, "median_lifetime_ps": 40, "percent_of_heat_capacity_that_carries_half_the_heat": 0.73}, "frequency_below_which_heat_is_carried_cm-1": {"50%": 26, "90%": 72}, "percent_of_heat_by_frequency_cm-1": {"0 to 10": 3, "10 to 20": 33, "20 to 30": 23, "30 to 40": 14, "40 to 50": 7, "50 to 60": 7, "60 to 70": 3, "70 to 80": 3, "80 to 90": 2, "90 to 100": 1, "over 100": 5}, "percent_of_heat_by_branch": {"1": 27, "2": 28, "3": 18, "4": 3, "5": 3, "6": 4, "7 to 24": 17}, "modes_that_carry_the_most_heat": [{"branch": 3, "at": "q = (1/11, 0, 0)", "equivalent_wavevectors": 4, "frequency_cm-1": 16, "speed_km_per_s": 3.4, "lifetime_ps": 120, "percent_of_heat": 4.3}, {"branch": 2, "at": "q = (1/11, 0, 1/5)", "equivalent_wavevectors": 8, "frequency_cm-1": 15, "speed_km_per_s": 2.1, "lifetime_ps": 140, "percent_of_heat": 3.6}, {"branch": 3, "at": "q = (0, 0, 1/5)", "equivalent_wavevectors": 2, "frequency_cm-1": 18, "speed_km_per_s": 3.4, "lifetime_ps": 160, "percent_of_heat": 3.5}, {"branch": 1, "at": "q = (1/11, 0, 0)", "equivalent_wavevectors": 4, "frequency_cm-1": 10, "speed_km_per_s": 2.1, "lifetime_ps": 210, "percent_of_heat": 3.1}, {"branch": 2, "at": "q = (1/11, 0, 0)", "equivalent_wavevectors": 4, "frequency_cm-1": 11, "speed_km_per_s": 2.1, "lifetime_ps": 220, "percent_of_heat": 3.1}, {"branch": 3, "at": "q = (1/11, 0, 1/5)", "equivalent_wavevectors": 8, "frequency_cm-1": 26, "speed_km_per_s": 3.5, "lifetime_ps": 40, "percent_of_heat": 3.0}, {"branch": 3, "at": "q = (1/11, 1/11, 0)", "equivalent_wavevectors": 4, "frequency_cm-1": 25, "speed_km_per_s": 3.6, "lifetime_ps": 71, "percent_of_heat": 2.5}, {"branch": 1, "at": "q = (1/11, 0, 1/5)", "equivalent_wavevectors": 8, "frequency_cm-1": 11, "speed_km_per_s": 1.5, "lifetime_ps": 180, "percent_of_heat": 2.5}], "heat_capacity_weighted_anharmonic_linewidth_percent_of_frequency": 2.9, "that_linewidth_without_four_phonon_scattering_percent": 1.9, "cubic_forces_at_classical_thermal_displacements_percent_of_harmonic": 27, "four_phonon_percent_of_heat_carrying_phonons_scattering": 30, "tunnelling_percent_of_conductivity": 4}, "structure": {"cell": {"a": 6.395, "c": 12.79}, "sites": [["Cd", "2a", 0, 0, 0], ["Zn", "2c", 0, 0.5, 0.25], ["Sn", "2b", 0, 0, 0.5], ["Sn", "2d", 0, 0.5, 0.75], ["Sb", "8g", 0.2356, 0.2612, 0.1295]], "relaxed_in": "r²SCAN+rVV10", "starting_structure": "a calculated one from the Open Quantum Materials Database"}, "ground_state": {"method": "r²SCAN+rVV10", "program": "dft", "energy_above_hull_meV_per_atom": 4, "magnetic_order": "none"}, "notes_on_the_results": {"notes": ["In r²SCAN+rVV10 the crystal has no gap, or one of under 0.1 eV. Heat that electrons carry, which is most of a good metal's, is left out, and so is their scattering of phonons. In our test, InAs, InSb and black phosphorus, whose calculated gaps are under 0.1 eV, came within 13% of their measured conductivities. Cu, TiC and θ-TaN came within 15% of the lattice's part in published calculations that have that scattering, but W was 4 times as high. Al was about 2 to 3.5 times as high as published even without it. TiN, HfN, TaC and NbC, which were checked for their high values, were 4 to 9 times as high as published lattice parts.", "The conductivity would be 50% higher without four-phonon scattering, and 1% lower in the relaxation-time approximation.", "Our own correction for the longest sound waves, which phono3py's mesh samples poorly, gives 13% of the conductivity.", "Tunnelling isn't calculated again for the mean values without four-phonon scattering, with one isotope of each element and in grains, but is held at 0.12 W/(m K).", "By the fitted force constants, the lowest optical mode at Γ is 39 cm⁻¹, moving the atoms mostly perpendicular to c, with 47% of its kinetic energy on Sb, 23% on Cd, 18% on Sn (12% on Sn2) and 11% on Zn; and the lowest mode of the waves that double the cell, at q = (1/2, 1/2, 0), is 31 cm⁻¹, moving the atoms mostly perpendicular to c, with 48% of its kinetic energy on Sb, 30% on Cd and 20% on Sn (19% on Sn1). Under 40 cm⁻¹ the fit can be off by tens of cm⁻¹, and can hide a weak instability.", "A separate calculation of its harmonic spectrum, by frozen waves, found no imaginary mode at its own wavevectors.", "The remaining notes are on the crystal's structure and ground state.", "In r²SCAN+rVV10, a gap as narrow as this crystal's is often half the real one, or less."]}, "run_times": {"this_property": ["Drawing of randomly displaced supercells: 1 s on 4 vCPUs (Intel Xeon).", "r²SCAN+rVV10 single point, 182 runs: from 13 s (32 atoms, 12 k-points) to 77 s (40 atoms, 32 k-points) on 16 vCPUs (AMD EPYC), summing to 90 min.", "phono3py and FourPhonon, phonon Boltzmann transport with three-phonon scattering and randomly sampled four-phonon processes, after a fit of force constants to given forces (8 atoms, 1,210 three-phonon q-points): 3.5 min on 16 vCPUs (Intel Xeon).", "Together these used 25 vCPU-hours."]}}